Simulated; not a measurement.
{"formula": "Ti4NiIr3", "space_group": "I4/mmm", "property": "magnetic moments under pressure", "method": {"name": "r²SCAN, from cells of slightly less and more volume with the shape and atoms relaxed, at 0 K", "program": "dft", "known_error": "In our tests of r²SCAN on three strongly magnetic metals, the net moment's fall with pressure was within 12% of the measured one in two of them, but three times too small in YFe₂, and in 29 crystals whose d ln m/d ln V was 1 or more, another meta-GGA found no magnetic order in half, and typically differed by a factor of two in the rest."}, "notes": ["The values leave out spin–orbit coupling."], "caution": "The crystal's structure or ground state is in some doubt; see the notes after the results.", "structure": {"cell": {"a": 4.144, "c": 13.539}, "sites": [["Ti", "8g", 0, 0.5, 0.123], ["Ni", "2a", 0, 0, 0], ["Ir", "2b", 0, 0, 0.5], ["Ir", "4e", 0, 0, 0.2477]], "relaxed_in": "r²SCAN", "starting_structure": "a calculated one from the Alexandria database"}, "values": {"log_moment_slope_with_log_volume": 9.51, "hydrostatic_bulk_modulus_GPa": 217}, "ground_state": {"method": "r²SCAN", "program": "dft", "energy_above_hull_meV_per_atom": 47, "magnetic_order": "antiferromagnetic", "kind_of_order_is_decided_in_this_method": false}, "notes_on_the_results": {"notes": ["With 2% less and more volume (steps of 0.02 in ln V), and the shape and atoms relaxed, in the same magnetic order, the pressure changes by +4.52 and −4.16 GPa, which is a bulk modulus of 217 GPa. Each 1% of volume changes a by 0.35% and c by 0.29%.", "The integral of the spin density's size, which is 0.19 μB per atom, changes by −23.05% when squeezed and by +15.01% when stretched, so d ln m/d ln V is 9.51.", "The remaining notes are on the crystal's structure and ground state.", "The magnetic order is undecided, since the lowest states are too close to rank with confidence. DFT often gives a metal weak moments that the real one lacks, so this one's may not be real."]}, "run_times": {"this_property": ["r²SCAN relaxation in a fixed cell, 7 runs (16 atoms, 392 k-points, spin-polarised): from 36 s (2 steps) to 82 s (4 steps) on 16 vCPUs (Intel Xeon), summing to 7.1 min."]}}